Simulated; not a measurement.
{"formula": "Rb2Te", "space_group": "Fm-3m", "property": "relaxed structure and formation energy", "method": {"name": "r²SCAN+rVV10", "program": "dft", "known_error": "On compounds with a large volume per atom in our tests, it missed measured formation enthalpies by 0.06 eV per atom and volumes by 1.7% on average. Its competing phases and elements may have used one too. Put on one zero, their energies agreed within 0.13 meV per atom in nine of ten, but about one magnetic run in fifty ended in another state."}, "notes": ["A learned potential took the relaxation's first steps, and DFT finished it. No distortion of lower symmetry was looked for, except any that an order of spins or orbitals brings, so the crystal may be unstable against one.", "The values with spin–orbit coupling rest on a further run, with no atom moved. All the others leave it out.", "The hull is built from a list of measured and predicted phases of these elements, in the same method. Most of those were relaxed by a learned potential and then loosely by DFT, which in a few left the potential's cell as it was.", "The formation energy is relative to bcc Rb and trigonal Te.", "A real form can lie above another if it is made at high pressure or temperature. DFT can also misrank two forms, as r²SCAN puts rutile above anatase, and hcp Co above bcc.", "The gap in r²SCAN+rVV10 is typically 20 to 30% too narrow, by our tests.", "With spin–orbit coupling a gap in r²SCAN+rVV10 is usually too narrow, so it needn't be nearer the real one than the gap without."], "values": {"formation_energy_eV_per_atom": -1.19, "energy_above_hull_meV_per_atom": 8, "cohesive_energy_eV_per_atom": 2.58, "band_gap_eV": 2.22, "gap_is_direct": false, "least_direct_gap_eV": 2.44, "density_g_per_cm3": 3.26, "volume_Å3_per_atom": 50.74, "magnetic_order": "none", "formation_energy_with_spin_orbit_eV_per_atom": -1.186, "band_gap_with_spin_orbit_eV": 2.03, "least_direct_gap_with_spin_orbit_eV": 2.25, "dimensions_of_bonding": 3, "is_polar": false, "nearest_neighbours_Å": {"Rb–Te": 3.67}, "neighbours": {"Rb": "4 Te at 3.67 Å [RbTe₄ tetrahedron]", "Te": "8 Rb at 3.67 Å [TeRb₈ cube]"}, "lowest_mixture_of_other_formulas": [{"formula": "Rb5Te3", "space_group": "I4/m", "share_of_atoms": 0.889, "formation_energy_eV_per_atom": -1.175, "structure_is_by_analogy": true}, {"formula": "Rb", "share_of_atoms": 0.111}], "energy_above_that_mixture_meV_per_atom": -145}, "measured": ["Measured on Rb2Te (phase not stated): band gap 3.3 eV.", "Measured on Rb2Te (phase not stated): density 3.62 g/cm³ (pycnometric)."], "structure": {"cell": {"a": 8.476}, "sites": [["Rb", "8c", 0.25, 0.25, 0.25], ["Te", "4a", 0, 0, 0]], "relaxed_in": "r²SCAN+rVV10", "before_relaxation": {"source": "a calculated one from the Materials Project", "space_group": "Fm-3m", "cell": {"a": 8.562}, "sites": [["Rb", "8c", 0.25, 0.25, 0.25], ["Te", "4a", 0, 0, 0]]}}, "notes_on_the_results": {"notes": ["The crystal lies 8 meV per atom above another structure of this formula, one from the Materials Project in space group Pnma. That structure has a formation energy of −1.198 eV per atom and 44.9 Å³ per atom, and is listed with 12 atoms in its primitive cell. On its own mesh of k-points, that structure's gap is 2.2 eV in r²SCAN+rVV10.", "The relaxed crystal is itself among the listed phases, one from the Materials Project, and the Materials Project or the COD lists a sample in its space group.", "No moments survive from a start with parallel spins.", "The band gap is indirect, from X to Γ. The least direct gap lies at Γ."]}, "run_times": {"relaxation_and_ground_state": ["r²SCAN+rVV10 single point, 2 runs (3 atoms, 4×4×4 k-mesh): 6 s (spin-polarised) and 7 s on 4 vCPUs (AMD EPYC).", "r²SCAN+rVV10 relaxation, 2 runs (3 atoms): 7 s (4×4×4 k-mesh, 4 steps) and 7 s (7×7×7 k-mesh, 2 steps) on 4 vCPUs (AMD EPYC).", "r²SCAN+rVV10 single point with band energies, 2 runs (3 atoms, 4×4×4 k-mesh): 6 s (bands at 33 k-points) and 7 s (bands at 12 k-points) on 4 vCPUs (AMD EPYC).", "r²SCAN+rVV10+SOC single point with band energies (3 atoms, 4×4×4 k-mesh, bands at 8 k-points): 9 s on 4 vCPUs (AMD EPYC).", "r²SCAN+rVV10+SOC single point with band energies (3 atoms, 4×4×4 k-mesh, with a search for the band edges over many further k-points): 4 s on 16 vCPUs (AMD EPYC).", "Together these used 4.3 vCPU-minutes."]}}